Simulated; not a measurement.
{"what": "The least recoil energy that knocks Cl off a surface, as in sputtering and in the ion step of plasma atomic layer etching", "surface": "bare Cu(111), then modified (added Cl: 9 in the cell, or 13.7 per nm²)", "kick": "It's given to the Cl atom, along the outward normal.", "series": "Other records change the material, its ending, the modifier, its coverage, the kicked atoms or the angle.", "method": "Born–Oppenheimer molecular dynamics in plane-wave PAW DFT, with r²SCAN in VASP, a cutoff of 400 eV and no dipole correction. It has a shifted 2×2 mesh, Gaussian smearing of 0.2 eV, whose free energy it follows, and the PAW files Cl and Cu.", "search": "The kicked atoms are given one common velocity, and the rest start still, at 0 K. Velocity Verlet moves them on VASP's forces, with no thermostat and a time step that keeps each move under about 0.1 Å. As bonds stretch, the electrons are solved again from spin-polarised starts, and a lower state is taken. A trial near the threshold then goes back to about where that state became the lower. The energy that it still gains is added to the outward motion of the kicked atoms and their ligands. A trial ends once the leading atom has turned back, or has come clear, with whatever it carries, by 2.5 Å more than the covalent radii's sum and at least 4 Å, or by 0.8 Å less once it's over the whole slab and pulled by under 0.2 eV/Å. One that does neither in 1.6 ps or 700 steps, or that nears the slab's next image, counts as not leaving. One that is clear counts as leaving if it has energy to spare. That is its kinetic energy along the normal, less the binding that remains and the numerical drift of the total energy, of which a hot molecule, or one with atoms that weren't kicked, is charged only its rise's share. The binding comes from the slab and the fragment calculated apart, each neutral and as it stands. Kicks are tried until one that takes it off and one that doesn't lie within 6%. That assumes that a stronger kick never does less, which can fail where the atom runs into others or can take them with it. Where that seemed likely, a weaker kick was tried too.", "limits": "This is one site and one direction, and counts only the first flight. What leaves is taken to be neutral, and the electrons stay in their lowest state that was found. Their total spin is free to change, which a real flight may be too quick for, and would then cost more. There are no vibrations, which would spread the threshold, and no spin–orbit coupling, which would lower it for a heavy open-shell atom. It isn't the ion energy at which sputtering begins, since an ion passes on only part of its energy, and that has to be turned outwards.", "check_against_measurements": "Three thresholds in r²SCAN were checked against electron-beam damage. A threshold's largest part is the energy to free an atom, which was checked by 24 elements' cohesive energies, without zero-point or spin–orbit terms. In r²SCAN those are a mean of 0.36 eV (6%) off, and the differences between elements 0.51 eV (25%), of which 94% have the right sign. The three thresholds meet the marks that were set beforehand, but those differences miss theirs, of 20%, so a comparison between elemental solids is rough. Its bonds to other elements weren't checked.", "slab": "Cu₆₀Cl₉, over 66 Å². The slab was cut from the bulk crystal, with 5 atomic layers. The lowest 2 are held at the bulk's places. The modified layer is the lowest, in r²SCAN+rVV10 in our DFT code, of those that learned potentials proposed after 9,612 trial structures. A plasma leaves a layer that is less ordered, and often thicker. Its lattice is r²SCAN+rVV10's, from our DFT code. Its free atoms were relaxed in r²SCAN in VASP, to a largest force of 0.03 eV/Å.", "threshold_in_r²SCAN": {"eV": 6.76, "between_eV": [6.581, 6.943], "found": "as the middle of those two kicks, to within 2.7%", "the_Cl_leaves_just_above_it_as": "Cl", "ratio_to_the_frozen_removal_energy": 1.43}, "the_kicked_atoms": {"about": "In r²SCAN, before the kick. Bonds are judged by distance, up to 1.25 times the covalent radii's sum, but none is counted between a compound's cations, and only one for an H on a non-metal. Bader's charges scatter by about 0.1 e between like atoms.", "kicked_mass_Da": 35.5, "depth_of_the_Cl_under_the_highest_atom_Å": 0.0, "bonds_to_the_rest_Å": {"Cl–Cu": [2.11, 2.21]}, "Bader_charges_e": {"the_kicked_Cl": -0.53, "mean_of_the_atoms_that_hold_it": {"Cu": 0.68}}}, "frozen_removal_energy": {"about": "The energy to take the kicked atoms far away with every atom frozen, theirs and the slab's, as single points on the r²SCAN structure. The slab and the free atoms are each neutral, and each the lowest that a few starting spins led to. The other methods start from r²SCAN's electronic states, and only rVV10 has long-range dispersion. Nothing relaxes, so it's more than a desorption energy.", "eV": {"r²SCAN": 4.75, "r²SCAN+rVV10": 4.88, "PBEsol": 5.01, "RPBE": 4.17}, "the_methods": "agree that it costs energy", "spread_eV": 0.84, "spread_%_of_r²SCAN's": 17.8, "moments_in_r²SCAN_μB": {"free Cl": 1, "the slab that is left": 0.01}}, "trials_in_r²SCAN": [{"kick_eV": 5.594, "outcome": "the Cl turned back", "after_fs": 639, "steps_calculated": 174, "highest_rise_Å": 5.14, "gained_by_changes_of_spin_state_eV": 0.02, "drift_of_the_total_energy_%_of_the_kick": 2.5}, {"kick_eV": 6.581, "outcome": "Cl₂Cu comes clear, but would fall back", "after_fs": 344, "steps_calculated": 111, "highest_rise_Å": 5.54, "kinetic_energy_along_the_normal_eV": 0.45, "binding_that_remains_eV": 0.5, "spare_eV": -0.08, "gained_by_changes_of_spin_state_eV": 0.01, "drift_of_the_total_energy_%_of_the_kick": 0.8}, {"kick_eV": 6.943, "outcome": "Cl leaves", "after_fs": 167, "steps_calculated": 72, "highest_rise_Å": 5.7, "kinetic_energy_along_the_normal_eV": 0.75, "binding_that_remains_eV": 0.64, "spare_eV": 0.17, "gained_by_changes_of_spin_state_eV": 0.01, "drift_of_the_total_energy_%_of_the_kick": -0.8}], "the_slowest_flight_that_left": {"about": "In r²SCAN, after the kick of 6.943 eV. The rise, the kinetic energy and the pull are along the normal, for the centre of mass of the kicked atoms with any ligands that hung on them, less any that have broken away. Their moment is that within the PAW spheres, which hold only part of it.", "columns": ["fs", "rise_Å", "kinetic_energy_eV", "the_cell's_potential_energy_eV", "pull_back_eV_per_Å", "moment_μB"], "rows": [[8.67, 0.53, 6.63, 0.31, 1.18, 0.0], [17.88, 1.07, 5.78, 1.09, 1.88, 0.0], [26.13, 1.51, 4.88, 1.86, 2.1, 0.0], [36.97, 2.04, 3.81, 2.7, 1.95, 0.0], [49.09, 2.55, 2.91, 3.35, 1.56, 0.0], [62.57, 3.05, 2.21, 3.8, 1.19, 0.0], [77.48, 3.54, 1.72, 4.03, 0.85, 0.34], [93.75, 4.01, 1.37, 4.13, 0.62, 0.38], [114.37, 4.54, 1.1, 4.19, 0.39, 0.42], [136.49, 5.05, 0.92, 4.22, 0.31, 0.43], [160.03, 5.56, 0.79, 4.32, 0.25, 0.43]], "hardest_pull_eV_per_Å": 2.1, "at_a_rise_of_Å": 1.6, "as_Cl_comes_clear": {"angle_from_the_normal_deg": 37, "kinetic_energy_of_its_sideways_motion_eV": 0.44, "kinetic_energy_of_the_slab_eV": 1.34, "largest_move_of_an_atom_of_the_slab_Å": 1.67}}, "least_energy_of_a_particle_that_could_give_the_kick": {"about": "By the kinematics of one elastic head-on collision, from the r²SCAN threshold. They hold only for one direct hit from behind the atom, as by an electron that has crossed a thin foil, and aren't thresholds for a plasma's ions.", "an_ion_eV": {"He": 18.5, "Ne": 7.31, "Ar": 6.79, "Kr": 8.09, "Xe": 10.1}, "an_electron_keV": 99.5}, "tests_of_the_method": {"The frozen removal energy in r²SCAN on a shifted 4×4 mesh": {"eV": 4.77, "difference_eV": 0.02, "difference_%": 0.5}, "The frozen removal energy in r²SCAN with harder or semicore PAW files at 600 eV": {"eV": 4.8, "difference_eV": 0.06, "difference_%": 1.2}}, "structure": {"about": "In Å, with atoms counted from 0.", "cell": [[8.721, 0.0, 0.0], [-4.36, 7.553, 0.0], [0.0, 0.0, 26.8]], "symbols": ["Cu", "Cu", "Cu", "Cu", "Cu", "Cu", "Cu", "Cu", "Cu", "Cu", "Cu", "Cu", "Cu", "Cu", "Cu", "Cu", "Cu", "Cu", "Cu", "Cu", "Cu", "Cu", "Cu", "Cu", "Cu", "Cu", "Cu", "Cu", "Cu", "Cu", "Cu", "Cu", "Cu", "Cu", "Cu", "Cu", "Cu", "Cu", "Cu", "Cu", "Cu", "Cu", "Cu", "Cu", "Cu", "Cu", "Cu", "Cu", "Cu", "Cu", "Cu", "Cu", "Cu", "Cu", "Cu", "Cu", "Cu", "Cu", "Cu", "Cu", "Cl", "Cl", "Cl", "Cl", "Cl", "Cl", "Cl", "Cl", "Cl"], "positions": [[-1.454, 2.518, 2.0], [-1.454, 5.035, 2.0], [-3.634, 6.294, 2.0], [0.727, 1.259, 2.0], [0.727, 3.776, 2.0], [2.907, 0.0, 2.0], [2.907, 2.518, 2.0], [2.907, 5.035, 2.0], [0.727, 6.294, 2.0], [5.087, 1.259, 2.0], [5.087, 3.776, 2.0], [7.267, 0.0, 2.0], [-0.727, 1.259, 4.056], [-0.727, 3.776, 4.056], [-2.907, 5.035, 4.056], [1.454, 0.0, 4.056], [1.454, 2.518, 4.056], [-0.727, 6.294, 4.056], [3.634, 1.259, 4.056], [3.634, 3.776, 4.056], [1.454, 5.035, 4.056], [5.814, 0.0, 4.056], [5.814, 2.518, 4.056], [3.634, 6.294, 4.056], [-0.001, -0.005, 6.128], [0.001, 2.505, 6.132], [-2.182, 3.768, 6.127], [-2.181, 6.293, 6.147], [2.18, 1.256, 6.13], [-0.003, 5.031, 6.132], [4.355, -0.006, 6.104], [4.356, 2.514, 6.134], [2.181, 3.774, 6.116], [2.181, 6.289, 6.13], [6.542, 1.254, 6.129], [4.354, 5.033, 6.148], [-3.637, 6.286, 8.211], [0.722, 1.244, 8.238], [-1.434, 2.467, 8.184], [-1.455, 5.026, 8.186], [2.9, -0.004, 8.241], [0.731, 3.767, 8.175], [0.711, 6.281, 8.186], [5.069, 1.238, 8.156], [2.906, 2.522, 8.221], [2.903, 5.026, 8.255], [7.275, -0.008, 8.231], [5.074, 3.765, 8.199], [0.932, 6.024, 14.787], [1.426, 0.004, 10.291], [-0.776, 1.329, 10.387], [0.09, 3.615, 13.928], [-0.808, 6.304, 10.247], [1.478, 2.532, 10.217], [1.447, 5.011, 10.239], [5.773, -0.024, 10.166], [3.64, 1.251, 10.244], [3.665, 3.835, 10.311], [3.628, 6.303, 10.291], [5.546, 1.711, 13.842], [0.114, 5.352, 12.034], [5.236, 6.016, 11.838], [3.961, 2.505, 12.103], [0.636, 2.027, 12.218], [2.02, 4.207, 14.818], [-2.107, 0.361, 12.194], [-0.115, 7.852, 14.944], [-2.118, 3.559, 10.133], [6.688, 3.489, 14.393]], "held_atoms": [0, 1, 2, 3, 4, 5, 6, 7, 8, 9, 10, 11, 12, 13, 14, 15, 16, 17, 18, 19, 20, 21, 22, 23], "kicked_atoms": [66], "direction_of_the_kick": [0, 0, 1], "moves_of_over_0.2_Å_by_the_end_of_the_trial_at_6.943_eV": {"Cu 48": [-0.15, 0.51, 1.58], "Cu 51": [-0.23, 0.08, -0.01], "Cu 59": [0.27, 0.16, -0.38], "Cl 60": [-0.22, -0.15, -0.03], "Cl 62": [-0.15, -0.08, 0.16], "Cl 63": [-0.23, 0.05, 0.05], "Cl 64": [-0.55, 0.89, 0.06], "Cl 65": [-0.11, -0.35, 0.27], "Cl 66": [1.57, -1.46, 5.7], "Cl 68": [-0.06, -0.25, 0.62]}}, "run_times": ["r²SCAN relaxation in VASP (69 atoms): 4,100 s on 32 vCPUs (AMD EPYC).", "single point in VASP (r²SCAN), 8 runs (66 to 69 atoms): 402 to 1,248 s each on 32 vCPUs (AMD EPYC, Intel Xeon).", "single points of a free atom or molecule in VASP, in several spin states (r²SCAN), 3 runs (1 to 3 atoms): 31 to 477 s each on 16 vCPUs (AMD EPYC).", "a leg of a r²SCAN trajectory in VASP, 19 runs (69 atoms): 4,590 to 19,515 s each on 32 vCPUs (AMD EPYC, Intel Xeon).", "a leg of a trajectory in VASP, with no result as it passed its time limit: 28,804 s on 32 vCPUs (AMD EPYC).", "a leg of a r²SCAN trajectory in VASP (69 atoms): 9,153 s on 60 vCPUs (Intel Xeon).", "single points in VASP (r²SCAN, r²SCAN+rVV10, PBEsol, RPBE), 2 runs (68 to 69 atoms): 654 to 992 s each on 32 vCPUs (Intel Xeon).", "single points of a free atom or molecule in VASP, in several spin states (r²SCAN, r²SCAN+rVV10, PBEsol, RPBE) (1 atoms): 41 s on 16 vCPUs (AMD EPYC).", "r²SCAN single point in VASP, with Bader's charges by critic2 (69 atoms): 436 s on 32 vCPUs (Intel Xeon)."]}